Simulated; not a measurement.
{"formula": "GdFeO3", "space_group": "Pnma", "property": "the electronic and static permittivities, Born charges and optical vibrations at Γ", "method": {"name": "the dielectric response, starting from the crystal as relaxed in BLYP", "program": "our DFT code", "run_in": "BLYP", "as_run": ["Our DFT code calculated the response to a field and the vibrations at Γ by perturbation theory in BLYP, for the relaxed crystal, in its magnetic order and averaged over that order's domains."], "by_quantity": ["birefringence: BLYP, of the electrons alone, at long wavelengths; in size", "refractive index: BLYP, of the electrons alone, at long wavelengths"], "in_general": "Perturbation theory gives the electronic permittivity and, except in most magnets, the Born charges. Where it can't take the ground state's functional, another stands in. Harmonic vibrations give the ions' part. Against measurements, r²SCAN's electronic permittivity was typically 5% off (HSE06's 2%), at worst 31% high or 66% low, and the top frequency 3%. Across 120 crystals, r²SCAN's static permittivity was typically 4% off below 20, and 21% above. Our DFT code gives the electrons' response and force constants. A repeat uses VASP. Our own scripts take slopes where runs give only forces or Berry phases, impose symmetry and sum rules, find the modes, and apply Gonze and Lee's formulas.", "caveats": ["In our tests r²SCAN's ε∞ was 7% above measurement in GaAs, but 29% in Cu₂O, whose band edge has d states."]}, "notes": ["Our DFT code calculated the response to a field and the vibrations at Γ by perturbation theory in BLYP, for the relaxed crystal, in its magnetic order and averaged over that order's domains."], "caution": "Some of these results are doubtful; see the notes after them.", "values": {"electronic_permittivity": 11.73, "static_permittivity": 76.9, "refractive_index": 3.426, "birefringence": 0.165, "lowest_optical_vibration_at_Γ_in_cm⁻¹": 64, "highest_vibration_at_Γ_without_the_longitudinal_shift_in_cm⁻¹": 517, "highest_vibration_at_Γ_with_the_longitudinal_shift_in_cm⁻¹": 517}, "structure": {"cell": {"a": 5.742, "b": 7.782, "c": 5.413}, "sites": [["Gd", "4c", 0.0684, 0.25, 0.4823], ["Fe", "4a", 0, 0, 0], ["O", "4c", 0.4624, 0.25, 0.6081], ["O", "8d", 0.1952, 0.5557, 0.697]], "relaxed_in": "BLYP", "starting_structure": "a measured one from the Crystallography Open Database"}, "notes_on_the_results": {"notes": ["Electronic permittivity ε∞, with the ions held: 12.21 along a, 11.91 along b and 11.09 along c, with a mean of 11.73. Well below the gap and above the vibrations, the mean gives a refractive index of 3.426, and the birefringence is 0.165. In BLYP, whose gaps are usually too narrow, the least direct gap is only 0.57 eV, so the index and the figures that follow from it may be too large. In our tests r²SCAN's ε∞ was 7% above measurement in GaAs, but 29% in Cu₂O, whose band edge has d states.", "Born charges in e, as means over directions: Gd +4.05 (principal values +3.80, +3.86 and +4.48), Fe +5.12, O1 −3.07 (principal values −3.96, −3.06 and −2.19), O2 −3.05 (principal values −4.05, −2.66 and −2.43).", "Static permittivity, with the ions free and the cell held: 80.9 along a, 76.4 along b and 73.3 along c, with a mean of 76.9. Of the 65.2 that the ions add to the mean, 14.6 comes from the vibration at 158 cm⁻¹ (kinetic energy 58% O, 27% Fe and 15% Gd), 11.6 from that at 139 cm⁻¹ (77% Fe and 13% O) and 9.22 from that at 130 cm⁻¹ (54% Fe and 44% O). The lowest vibration that adds 0.1 or more is at 78 cm⁻¹ (67% Gd and 29% Fe), and adds 3.13. The polar vibrations' mean frequency, weighted by what each adds and taken over inverse squares, is 145 cm⁻¹.", "Optical vibrations at Γ, without the longitudinal shift, run from 64 to 517 cm⁻¹, and number 57. The lowest one's kinetic energy is 80% Gd and 12% Fe, and the highest one's 100% O. With the field that a long polar wave brings, the polar vibrations reach 509 cm⁻¹ at most, so the highest frequency is still the 517 of one that isn't polar."], "on_the_method": {"caveats": ["In BLYP, whose gaps are usually too narrow, the least direct gap is only 0.57 eV, so the index and the figures that follow from it may be too large."]}}, "run_times": {"this_calculation": ["Our DFT code, BLYP DFPT Γ-point phonons, permittivity and Born charges with their ground state (20 atoms, 180 k-points, 960-point k-mesh for the field's response in a reduced basis, spin-polarised): 24 min on 32 vCPUs (AMD EPYC)."]}}